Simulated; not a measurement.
{"formula": "RbCaZnCl5", "space_group": "C2/c", "property": "spin–orbit splittings at the band edges", "method": {"name": "r²SCAN with spin–orbit coupling", "program": "dft", "known_error": "In our tests on 11 semiconductors with no atom heavier than tellurium, r²SCAN's split-off energies were typically 5% under the measured ones (in Carrier and Wei, arXiv:cond-mat/0403409), while its gaps are usually too narrow, and its spin splittings have had only one test against measurement (Sakano et al., arXiv:1205.3005)."}, "notes": ["The bands, and so the gap, were made self-consistent with spin–orbit coupling, with no atom moved.", "The crystal has an inversion, which with time reversal keeps every level twofold, so no band's spins are split.", "The remaining notes are on the crystal's structure and ground state.", "The gap of a halide in r²SCAN+rVV10 is typically 25 to 35% too narrow, by our tests."], "values": {"r²SCAN_gap_without_the_coupling_eV": 5.4, "r²SCAN_gap_with_the_coupling_eV": 5.39, "valence_top_at": "Γ", "conduction_bottom_at": "Γ", "valence_spin_splitting_meV": 0, "valence_spin_splitting_coefficient_α_eV_Å": 0, "conduction_spin_splitting_meV": 0, "conduction_spin_splitting_coefficient_α_eV_Å": 0}, "structure": {"cell": {"a": 8.867, "b": 11.939, "c": 9.561, "beta": 113.05}, "sites": [["Rb", "4e", 0, 0.3499, 0.25], ["Ca", "4a", 0, 0, 0], ["Zn", "4e", 0, 0.686, 0.25], ["Cl", "4e", 0, 0.0869, 0.25], ["Cl", "8f", 0.1157, 0.2094, 0.6209], ["Cl", "8f", 0.1808, 0.4244, 0.9357]], "relaxed_in": "r²SCAN+rVV10", "starting_structure": "a calculated one from the Alexandria database"}, "ground_state": {"method": "r²SCAN+rVV10", "program": "dft", "energy_above_hull_meV_per_atom": 17, "magnetic_order": "none"}, "notes_on_the_results": {"notes": ["Without the coupling, neither edge is a threefold level that lies clear of the other bands, so no split-off energy is given."]}, "run_times": {"this_property": ["r²SCAN single point (16 atoms, 3×3×3 k-mesh): 10 s on 4 vCPUs (Intel Xeon).", "r²SCAN single point (16 atoms, 100 k-points): 9 s on 16 vCPUs (Intel Xeon).", "r²SCAN single point with band energies (16 atoms, 3×3×3 k-mesh, bands at 55 k-points): 30 s on 16 vCPUs (Intel Xeon).", "r²SCAN single point with band energies (16 atoms, 3×3×3 k-mesh, bands at 5 k-points): 15 s on 4 vCPUs (Intel Xeon).", "r²SCAN+SOC single point with band energies (16 atoms, 3×3×3 k-mesh, with a search for the band edges over many further k-points): 19 s on 16 vCPUs (Intel Xeon).", "Together these used 17 vCPU-minutes."]}}